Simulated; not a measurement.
{"formula": "Tl3Al13S21", "space_group": "Cm", "property": "refractive index and optical absorption", "method": {"name": "r²SCAN by independent particles, moved to HSE06's gap, without excitons, local fields, phonons or spin–orbit coupling", "program": "dft", "known_error": "In our tests on 54 crystals with direct gaps over 1.2 eV, it missed the refractive index measured below the gap by 3% on average, while Abbe numbers were about a quarter too high, and absorption near the edge was often only half the measured."}, "notes": ["If p, d or f levels of Tl form a band edge, spin–orbit coupling mixes them, which can brighten a weak or forbidden transition, though not one that parity forbids, and can shrink the spread between polarisations.", "The onsets share the error of HSE06's gap. In our tests on 56 compounds of Tl, Pb or Bi, HSE06 without spin–orbit coupling missed the measured gap by 0.5 eV on average, and was usually too wide.", "Coordinates of k are in the reciprocal axes of the conventional cell.", "The remaining notes are on the crystal's structure and ground state.", "The gap in r²SCAN is typically 20 to 30% too narrow, by our tests.", "With spin–orbit coupling a gap in r²SCAN is usually too narrow, so it needn't be nearer the real one than the gap without."], "caution": "Some of these results are doubtful; see the notes after them.", "values": {"refractive_index_at_long_wavelengths": 2.18, "electronic_permittivity": 4.75, "refractive_index_at_589_nm": 2.26, "refractive_index_at_589_nm_by_polarisation": {"at 10° from a": 2.25, "along b": 2.26, "at 24° from c": 2.27}, "birefringence_at_long_wavelengths": 0.012, "birefringence_at_589_nm": 0.014, "abbe_number": 21, "onset_of_direct_absorption_at_1_per_μm_eV": 4.27, "onset_above_band_gap_eV": 0.19, "onset_of_direct_absorption_at_10_per_μm_eV": 4.65, "direct_absorption_at_589_nm_per_μm": 0, "efficiency_of_an_ideal_solar_cell_0.5_μm_thick_by_direct_absorption_percent": 0.0}, "structure": {"cell": {"a": 25.377, "b": 15.017, "c": 9.315, "beta": 103.71}, "sites": [["Tl", "2a", 0, 0, 0], ["Tl", "2a", 0.0698, 0, 0.5511], ["Tl", "2a", 0.2912, 0, 0.6268], ["Tl", "2a", 0.3605, 0, 0.2058], ["Tl", "2a", 0.6331, 0, 0.3172], ["Tl", "2a", 0.7637, 0, 0.9847], ["Al", "2a", 0.5887, 0, 0.8818], ["Al", "2a", 0.8964, 0, 0.553], ["Al", "4b", 0.0203, 0.3715, 0.5419], ["Al", "4b", 0.0319, 0.2497, 0.2268], ["Al", "4b", 0.0936, 0.2665, 0.8953], ["Al", "4b", 0.1517, 0.2537, 0.5598], ["Al", "4b", 0.1634, 0.1211, 0.2255], ["Al", "4b", 0.2124, 0.1242, 0.8816], ["Al", "4b", 0.2674, 0.3757, 0.5326], ["Al", "4b", 0.2803, 0.2497, 0.225], ["Al", "4b", 0.3423, 0.2537, 0.8914], ["Al", "4b", 0.3975, 0.2663, 0.5574], ["Al", "4b", 0.4084, 0.3732, 0.2162], ["Al", "4b", 0.4609, 0.1269, 0.8806], ["S", "2a", 0.1215, 0, 0.2773], ["S", "2a", 0.2594, 0, 0.9499], ["S", "2a", 0.5085, 0, 0.9588], ["S", "2a", 0.5653, 0, 0.629], ["S", "2a", 0.8163, 0, 0.6292], ["S", "2a", 0.8742, 0, 0.299], ["S", "4b", 0.0056, 0.3786, 0.3011], ["S", "4b", 0.0138, 0.253, 0.9684], ["S", "4b", 0.0715, 0.2529, 0.6419], ["S", "4b", 0.1246, 0.2443, 0.3051], ["S", "4b", 0.1352, 0.1339, 0.9692], ["S", "4b", 0.139, 0.3862, 0.9788], ["S", "4b", 0.188, 0.1229, 0.6369], ["S", "4b", 0.1938, 0.3813, 0.6215], ["S", "4b", 0.2496, 0.3769, 0.2881], ["S", "4b", 0.2529, 0.1219, 0.3008], ["S", "4b", 0.2628, 0.2478, 0.9685], ["S", "4b", 0.319, 0.2539, 0.6348], ["S", "4b", 0.3743, 0.2485, 0.306], ["S", "4b", 0.3785, 0.3825, 0.9732], ["S", "4b", 0.3837, 0.1231, 0.9467], ["S", "4b", 0.4423, 0.133, 0.627], ["S", "4b", 0.4473, 0.3827, 0.6376], ["S", "4b", 0.4986, 0.3782, 0.2837]], "relaxed_in": "r²SCAN", "starting_structure": "a measured one from the Crystallography Open Database"}, "ground_state": {"method": "r²SCAN", "program": "dft", "energy_above_hull_meV_per_atom": 0, "magnetic_order": "none"}, "notes_on_the_results": {"notes": ["Every transition is moved up by 0.55 eV, which makes the least direct gap 4.11 eV, as in HSE06. The band gap in HSE06 is 4.07 eV, and without phonons nothing is absorbed between the two.", "The transition across r²SCAN's least direct gap, at a point near k = (0.15, 0, −0.42), is weak: its Kane energy 2|p|²/m is 0.04 eV, as a mean over polarisations. The first transition at that point whose mean Kane energy is 1 eV or more lies 0.78 eV higher.", "Some polarisation reaches 1 per μm at 4.25 eV, and at 4.35 eV all of them do, a spread of 0.10 eV. The first polarisation lies perpendicular to the ab plane and the last along b, 90° apart.", "Up to 11 eV, the mean ε₂, smoothed by 0.1 eV, has a peak of 8.5 at 7.2 eV.", "Spin–orbit coupling, which is left out, narrows the least direct gap by 0.23 eV, and may move the onsets by as much.", "The remaining notes are on the crystal's structure and ground state.", "The ground state's band edges weren't searched for again with spin–orbit coupling, so its gap with that may be too wide."]}, "run_times": {"this_property": ["HSE06 single point with band energies (74 atoms, 4 k-points, bands at 5 k-points): 72 s on 32 vCPUs (AMD EPYC).", "r²SCAN single point with independent-particle optics (74 atoms, 12 k-points, 520 bands, k·p interpolation between the k-points): 2.4 min on 16 vCPUs (AMD EPYC).", "r²SCAN single point with independent-particle optics (74 atoms, 12 k-points, 1 k-point for the optics, 160 empty bands): 3.1 min on 16 vCPUs (Intel Xeon).", "Together these used 2.1 vCPU-hours."]}}